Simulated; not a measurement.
{"material": "P6₃/m Nb₃Se₄(10-10) on I4/mmm Pt₂Si(101)", "family": "joints between two conductors", "design": {"substrate": "Pt2Si", "film": "Nb3Se4", "fit": 1}, "method": "One abrupt interface between two stoichiometric slabs in vacuum, at 0 K, with the film strained to the substrate. Indices are on the axes of each space group's standard setting. Each crystal was relaxed beforehand in r²SCAN+rVV10 in VASP. The learned potential PET-MAD ranked its faces and endings, and with D3 chose the arrangement, and but for magnetic metals and some other magnets set the film's thinning and inner displacements and each slab's far face, which DFT holds as they are. r²SCAN+rVV10 in our DFT code (PAW, 480 eV, dipole correction) relaxed up to 6 Å on each side of the interface, and the same atoms of each slab alone, for up to three pairs of endings. The values are those of the pair with the highest work of separation less the cost of its two cuts, which is the potential's less what the bare slabs gain in DFT.", "check_against_measurements": {"summary": "The works were compared with published values for 30 pairs. The 6 pairs of solid elements, whose values rest on estimated surface energies, were 0.27 J/m² off (root mean square), but the 24 of a metal on a carbide, nitride or boride, mostly measured as liquid drops and then raised by 28% (the median by which the solid metals' calculated surface energies exceed their liquids' measured surface tensions), were 1.3 J/m² too high on average, and their differences hardly beat predicting none (1.15 against 1.26 J/m²). The work functions of 41 faces, nearly all of elements, were 0.31 eV off, and 0.11 eV too low on average. Works between other compounds, and the distance, are unchecked. About a fifth of the library was added after this comparison: most of its magnets, ordered alloys and semimetals, every crystal of over 24 atoms, and those with Pr, Nd or a noble gas.", "properties": {"work of separation": {"bar": "missed, with an error in a change of 1.18 J/m², against a bar of 0.45 and 1.44 for predicting no change", "least_change_taken_as_resolved": "1.45 J/m²"}, "contact potential": {"bar": "missed, with an error in a change of 0.41 eV, against a bar of 0.30 and 0.82 for predicting no change", "least_change_taken_as_resolved": "0.45 eV"}}}, "warnings": ["Nothing tests how far the two crystals would react in time, or whether this interface could be grown. Other faces, endings or oxygen contents can give very different values."], "substrate": {"formula": "Pt2Si", "space_group": "I4/mmm", "lattice_lengths_A": [3.938, 3.938, 5.954], "face": "(101)", "cells_in_the_ending": 1, "outer_planes_before_relaxing": "Pt, Si at 0.8 Å, Pt at 1.6 Å", "on_the_relaxed_bare_face": "each element's outermost atom lies at a depth of 0.0 Å for Pt and 0.5 Å for Si", "bare_work_function_eV": 5.02}, "film": {"formula": "Nb3Se4", "space_group": "P6_3/m", "lattice_lengths_A": [10.063, 10.063, 3.47], "face": "(10-10)", "cells_in_the_ending": 1, "outer_planes_before_relaxing": "Nb, Se at 0.4 Å, Se at 1.5 Å, Nb at 1.9 Å", "on_the_relaxed_bare_face": "each element's outermost atom lies at a depth of 0.0 Å for Nb and 0.2 Å for Se", "note": "The lattice lengths are the unstrained crystal's, and the bare levels the strained film's.", "bare_work_function_eV": 3.63}, "fit": "2 cells of Nb₃Se₄(10-10) on 5 of Pt₂Si(101), with [0001] along [1-3-1], in 70.3 Å² and 116 atoms; the film is strained by +2.5% and −1.8% in the plane and +0.1% along its normal", "values": {"work_of_separation_J_per_m2": 1.52, "shortest_distance_across_A": 2.57, "contact_potential_eV": -1.4}, "standard_errors": {}, "definitions": {"work_of_separation_J_per_m2": "The energy to part the interface into two relaxed slabs, with the film still strained.", "shortest_distance_across_A": "The shortest distance between an atom of the substrate and one of the film.", "contact_potential_eV": "The film's work function less the substrate's, on the bare faces that join."}, "search": ["the learned potential PET-MAD, with D3's dispersion, relaxed 32 placings of 2 pairs of endings, and has a work of separation of 1.81 J/m² for this one", "Pt₂Si ends, before relaxing and in one cell of its face, in Pt, Si at 0.8 Å, Pt at 1.6 Å", "Nb₃Se₄ ends, before relaxing and in one cell of its face, in Nb, Se at 0.4 Å, Se at 1.5 Å, Nb at 1.9 Å"], "other_endings": ["in the same DFT with Nb₃Se₄ ending in Se, Se₂ at 0.5 Å, Nb at 0.9 Å, Nb₂ at 1.9 Å, which ranks 0.56 J/m² behind: contact potential −0.03 eV and work of separation 0.95 J/m², with a bare work function of 5.00 eV for Nb₃Se₄ and Se–Pt nearest across (its joined cell's furthest atom, of Pt, moved 0.37 Å)"], "bonding": "shortest distance across 2.57 Å (Nb–Pt, the film's atom first); contacts within 1.17 times their covalent radii and 0.7 Å of both atoms' shortest: Nb–Pt 7.1 per nm² at 2.57–3.38 Å, Se–Pt 2.8 per nm² at 2.61–2.84 Å, Nb–Si 1.4 per nm² at 2.83 Å", "structure": {"cell_A": [[5.907, 3.569, 0.0], [-7.876, 7.139, 0.0], [0.0, 0.0, 43.2]], "symbols": "Pt Si Pt Pt Si Pt Pt Si Pt Pt Si Pt Pt Si Pt Pt Si Pt Pt Si Pt Pt Si Pt Pt Si Pt Pt Si Pt Pt Si Pt Pt Si Pt Pt Si Pt Pt Si Pt Pt Si Pt Pt Si Pt Pt Si Pt Pt Si Pt Pt Si Pt Pt Si Pt Se Se Se Nb Nb Nb Nb Se Se Se Nb Se Se Nb Se Se Se Nb Nb Nb Nb Se Se Se Nb Se Se Nb Se Se Se Nb Nb Nb Nb Se Se Se Nb Se Se Nb Se Se Se Nb Nb Nb Nb Se Se Se Nb Se Se Nb", "substrate_atoms": 60, "positions_from_the_learned_potential_A": [[-1.97, 8.72, 7.21], [-0.0, 7.52, 7.69], [-5.91, 6.36, 8.65], [-0.0, 7.56, 10.22], [-5.91, 6.34, 11.06], [-1.97, 8.69, 11.86], [-5.91, 6.21, 13.5], [-1.96, 8.57, 14.31], [0.02, 7.36, 15.12], [-1.95, 8.54, 16.74], [-3.95, 7.4, 17.64], [-5.87, 6.16, 18.26], [-0.0, 5.16, 7.21], [1.97, 3.95, 7.69], [1.97, 6.36, 8.65], [1.97, 3.99, 10.22], [1.97, 6.34, 11.06], [-0.0, 5.12, 11.86], [1.97, 6.21, 13.5], [0.0, 4.98, 14.29], [1.97, 3.76, 15.17], [-0.04, 4.93, 16.66], [-1.92, 3.8, 17.64], [1.93, 6.15, 17.98], [-3.94, 5.16, 7.21], [-1.97, 3.95, 7.69], [-1.97, 6.36, 8.65], [-1.97, 3.99, 10.22], [-1.97, 6.34, 11.06], [-3.94, 5.12, 11.86], [-1.97, 6.21, 13.5], [-3.93, 5.0, 14.3], [-1.98, 3.75, 15.11], [-3.88, 5.04, 16.69], [0.01, 7.43, 17.59], [-1.93, 6.16, 18.27], [1.97, 1.59, 7.21], [-3.94, 7.52, 7.69], [3.94, 2.79, 8.65], [-3.94, 7.56, 10.22], [3.94, 2.77, 11.06], [1.97, 1.55, 11.86], [3.94, 2.64, 13.5], [1.96, 1.44, 14.33], [-3.95, 7.38, 15.14], [1.9, 1.4, 16.78], [0.01, 0.21, 17.74], [3.92, 2.59, 18.15], [3.94, 5.16, 7.21], [-0.0, 0.38, 7.69], [-0.0, 2.79, 8.65], [-0.0, 0.42, 10.22], [-0.0, 2.77, 11.06], [3.94, 5.12, 11.86], [-0.0, 2.64, 13.5], [3.94, 4.98, 14.33], [0.0, 0.19, 15.15], [3.99, 4.96, 16.74], [1.91, 3.75, 17.75], [-0.04, 2.59, 18.41], [1.23, 2.7, 35.99], [1.23, 6.37, 35.67], [-6.56, 6.05, 35.47], [-1.19, 7.13, 34.92], [3.02, 3.05, 34.2], [0.41, 4.22, 34.07], [-0.23, 8.97, 32.95], [-0.73, 6.43, 32.53], [-2.72, 9.9, 32.64], [2.22, 4.56, 32.25], [3.3, 2.52, 30.66], [-6.23, 5.66, 30.24], [1.18, 2.71, 29.2], [-2.44, 9.42, 28.79], [-1.3, 7.34, 27.3], [-4.25, 9.1, 26.8], [1.66, 5.42, 26.75], [1.14, 2.9, 26.41], [0.5, 7.68, 25.48], [-2.09, 8.77, 25.27], [2.19, 4.61, 24.32], [1.67, 2.09, 23.98], [-0.29, 5.52, 23.98], [-0.31, 9.09, 23.45], [0.77, 6.95, 22.0], [2.18, 4.8, 21.48], [-1.35, 7.27, 20.53], [0.02, 5.01, 20.02], [4.18, 4.48, 35.99], [-1.73, 4.59, 35.67], [-3.61, 7.83, 35.47], [-4.14, 5.35, 34.92], [0.07, 1.27, 34.2], [-2.54, 2.44, 34.07], [-3.18, 7.18, 32.95], [-3.68, 4.64, 32.53], [-5.67, 8.11, 32.64], [-0.74, 2.77, 32.25], [0.35, 0.74, 30.66], [-3.27, 7.45, 30.24], [4.14, 4.5, 29.2], [-5.4, 7.64, 28.79], [-4.26, 5.56, 27.3], [-7.2, 7.32, 26.8], [-1.3, 3.64, 26.75], [4.1, 4.68, 26.41], [-2.46, 5.89, 25.48], [-5.05, 6.97, 25.25], [-0.76, 2.82, 24.34], [4.63, 3.88, 23.98], [-3.26, 3.75, 23.91], [-3.24, 7.32, 23.46], [-2.03, 5.31, 22.0], [-0.73, 3.05, 21.51], [-4.3, 5.39, 20.65], [-2.92, 3.32, 20.2]], "relaxed_positions_A": [[-1.97, 8.72, 7.21], [-0.0, 7.52, 7.69], [-5.91, 6.36, 8.65], [-0.0, 7.56, 10.22], [-5.91, 6.34, 11.06], [-1.97, 8.69, 11.86], [-5.91, 6.21, 13.5], [-1.96, 8.56, 14.33], [0.01, 7.35, 15.14], [-1.94, 8.52, 16.77], [-3.94, 7.36, 17.64], [-5.86, 6.13, 18.34], [-0.0, 5.16, 7.21], [1.97, 3.95, 7.69], [1.97, 6.36, 8.65], [1.97, 3.99, 10.22], [1.97, 6.34, 11.06], [0.0, 5.12, 11.86], [1.97, 6.21, 13.5], [-0.0, 4.98, 14.3], [1.98, 3.75, 15.17], [-0.04, 4.92, 16.68], [-1.93, 3.77, 17.6], [1.94, 6.12, 18.04], [-3.94, 5.16, 7.21], [-1.97, 3.95, 7.69], [-1.97, 6.36, 8.65], [-1.97, 3.99, 10.22], [-1.97, 6.34, 11.06], [-3.94, 5.12, 11.86], [-1.97, 6.21, 13.5], [-3.94, 5.0, 14.31], [-1.99, 3.74, 15.12], [-3.89, 5.01, 16.71], [0.01, 7.38, 17.62], [-1.93, 6.11, 18.32], [1.97, 1.59, 7.21], [-3.94, 7.52, 7.69], [3.94, 2.79, 8.65], [-3.94, 7.56, 10.22], [3.94, 2.77, 11.06], [1.97, 1.55, 11.86], [3.94, 2.64, 13.5], [1.96, 1.42, 14.34], [-3.94, 7.38, 15.14], [1.91, 1.37, 16.79], [0.02, 0.17, 17.73], [3.93, 2.56, 18.18], [3.94, 5.16, 7.21], [-0.0, 0.38, 7.69], [-0.0, 2.79, 8.65], [-0.0, 0.42, 10.22], [-0.0, 2.77, 11.06], [3.94, 5.12, 11.86], [0.0, 2.64, 13.5], [3.94, 4.97, 14.33], [0.01, 0.19, 15.15], [3.99, 4.94, 16.75], [1.93, 3.74, 17.68], [-0.03, 2.59, 18.39], [1.21, 2.72, 36.04], [1.21, 6.39, 35.72], [-6.58, 6.07, 35.52], [-1.2, 7.16, 34.96], [3.0, 3.07, 34.25], [0.4, 4.25, 34.12], [-0.25, 8.99, 32.99], [-0.74, 6.45, 32.58], [-2.74, 9.92, 32.68], [2.2, 4.58, 32.3], [3.29, 2.54, 30.71], [-6.24, 5.69, 30.29], [1.17, 2.74, 29.25], [-2.46, 9.45, 28.84], [-1.32, 7.37, 27.34], [-4.27, 9.13, 26.85], [1.64, 5.44, 26.8], [1.13, 2.92, 26.46], [0.48, 7.7, 25.53], [-2.11, 8.81, 25.32], [2.16, 4.65, 24.36], [1.66, 2.12, 24.02], [-0.31, 5.55, 23.99], [-0.33, 9.12, 23.5], [0.77, 7.0, 22.0], [2.19, 4.86, 21.5], [-1.37, 7.3, 20.57], [0.04, 5.01, 20.06], [4.16, 4.51, 36.04], [-1.74, 4.61, 35.72], [-3.62, 7.86, 35.52], [-4.16, 5.37, 34.96], [0.05, 1.29, 34.25], [-2.55, 2.46, 34.12], [-3.2, 7.21, 32.99], [-3.7, 4.67, 32.58], [-5.69, 8.13, 32.68], [-0.75, 2.79, 32.3], [0.33, 0.76, 30.71], [-3.29, 7.47, 30.29], [4.12, 4.52, 29.25], [-5.41, 7.66, 28.84], [-4.27, 5.58, 27.34], [-7.22, 7.34, 26.85], [-1.31, 3.66, 26.8], [4.08, 4.71, 26.46], [-2.47, 5.92, 25.53], [-5.07, 7.01, 25.3], [-0.78, 2.87, 24.37], [4.61, 3.92, 24.02], [-3.28, 3.79, 23.96], [-3.26, 7.35, 23.51], [-2.08, 5.34, 22.03], [-0.74, 3.08, 21.57], [-4.35, 5.46, 20.65], [-2.91, 3.39, 20.23]], "largest_force_eV_per_A": 0.068}, "run_times": ["structure search with the learned potential PET-MAD and D3 (116 atoms): 150 s on 16 vCPUs (Intel Xeon).", "r²SCAN+rVV10 relaxation of a slab in our DFT code, 5 runs (56 to 116 atoms): 46 to 719 s each on 16 vCPUs (AMD EPYC, Intel Xeon).", "r²SCAN+rVV10 single point of a slab in our DFT code, 5 runs (56 to 116 atoms): 59 to 365 s each on 16 vCPUs (AMD EPYC, Intel Xeon)."]}